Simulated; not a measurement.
{"formula": "La2AgZn", "space_group": "Pmm2", "property": "plasma frequency and Fermi velocity", "method": {"name": "r²SCAN", "program": "The DFT code and BoltzTraP2 26.3.1", "known_error": "In our tests on 28 metals, its plasma frequencies missed the measured ones by 13% in the median and were mostly too high, most of all in the magnets Fe and FeSn, at 1.7 and 2.6 times the measured."}, "notes": ["BoltzTraP2 interpolated the bands from 814 irreducible k-points. The sums over the Fermi surface are at 300 K, without spin–orbit coupling. The plasma frequency is Drude's, unscreened. All electrons are taken to have one mean free path λ, which isn't calculated. Correlations that make electrons heavier are left out."], "values": {"plasma_frequency_eV": 3.56, "rms_fermi_velocity_1e5_m_per_s": 4.44, "resistivity_times_mean_free_path_1e-16_ohm_m2": 18.2, "lowest_plasma_frequency_eV": 3.36, "highest_plasma_frequency_eV": 3.69, "resistivity_times_mean_free_path_along_best_axis_1e-16_ohm_m2": 16.1, "resistivity_times_mean_free_path_along_worst_axis_1e-16_ohm_m2": 21.9}, "structure": {"cell": {"a": 3.762, "b": 5.089, "c": 5.52}, "sites": [["La", "1a", 0, 0, 0], ["La", "1b", 0, 0.5, 0.4185], ["Ag", "1c", 0.5, 0, 0.5371], ["Zn", "1d", 0.5, 0.5, 0.8932]], "relaxed_in": "r²SCAN", "starting_structure": "a calculated one from the Alexandria database"}, "ground_state": {"method": "r²SCAN", "program": "dft", "energy_above_hull_meV_per_atom": 7, "magnetic_order": "none"}, "notes_on_the_results": {"notes": ["The plasma frequency is 3.69 eV along a, 3.61 along b and 3.36 along c, with a root mean square of 3.56. On their own k-mesh, these sums have 0.65 states per eV and atom at the Fermi level.", "The resistivity times λ is 16.1 × 10⁻¹⁶ Ω m² along a, 17.6 along b and 21.9 along c, with a harmonic mean of 18.2."]}, "run_times": {"this_property": ["r²SCAN single point with band energies, 4 runs (4 atoms, 420 k-points): from 12 s (bands at 325 k-points) to 34 s (bands at 320 k-points) on 4 vCPUs, summing to 76 s.", "r²SCAN single point with band energies (4 atoms, 420 k-points, bands at 814 k-points): 9 s on 16 vCPUs (AMD EPYC).", "BoltzTraP2, band interpolation and Boltzmann transport, 3 runs (4 atoms, 5 bands): from 4 s (125 irreducible k-points) to 7 s (814 irreducible k-points) on 4 vCPUs (AMD EPYC), summing to 15 s.", "Together these used 8.5 vCPU-minutes."]}}